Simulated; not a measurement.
{"material": "amorphous Sr₀.₉Hf₀.₁O₁.₁ on Si", "family": "amorphous insulators on silicon, germanium and other cubic channels", "design": {"channel": "Si", "host": "Sr", "guest": "Hf", "share": 0.1, "nitrogen": 0}, "what": "one periodic stack of amorphous Sr₀.₉Hf₀.₁O₁.₁ and Si(001), with two interfaces", "formula": "Hf5Sr47O73Si88", "method": "A stack is periodic, with two abrupt interfaces on Si(001), and has no native oxide, interlayer, hydrogen or fixed charge. The insulator has just enough extra anions to take the electrons of the faces' cut bonds. The insulator was melted and quenched between the faces by the learned potential PET-MAD, with every mass set to 25 u, under restraints that keep the channel whole, its back bonds free of anions, the anions apart and the film unpolarised. Then r²SCAN relaxed it for up to about eight steps at one k-point, with the channel's inner planes held, and lined up the two sides by the potentials at their atoms. The insulator's edges are medians over 6 cells of the glass alone, which PET-MAD quenched and r²SCAN relaxed. They are from PBE0 with 1/ε∞ of exact exchange, in one snapshot of PET-MAD's zero-point and 300 K vibrations. The channel's edges are HSE06's at r²SCAN's lattice, with the valence edge raised as spin–orbit coupling raises r²SCAN's. The code is our DFT code, but for the channel's lattice and spin–orbit shift and the glass's ε∞, which are VASP's.", "check_against_measurements": {"summary": "This method failed its check, against internal photoemission from one group on 12 channels and photoemission from seven groups on silicon. Between channels, a change in the insulator's conduction edge over the channel's valence edge was 0.68 eV off (root mean square), where 0.5 was allowed and predicting no change gives 0.70. A change of insulator was 0.69 eV off for electrons, against 0.64, and 0.87 for holes, against 0.92. Without silica, both were about twice as far off as predicting no change. Against internal photoemission, the conduction edges of insulators other than silica lay 0.5 eV too low on silicon, on average, and 0.5 eV too high on germanium. Barriers for holes were 0.7 eV too high on average, and Al₂O₃'s and HfO₂'s on silicon 0.9 to 2.3 eV too high. Nine of the alloy channels weren't compared, SiGe among them. The channel's gap, which the barrier for electrons subtracts, is unchecked, as are the density, the permittivity and the bonds.", "properties": {}}, "caveats": ["The potential feels no long-range field, and it sets where the ions near the interface end up, and so the interface's dipole. Melting eight pairs again in r²SCAN moved their mean barriers by up to 0.7 eV, and the standard errors leave that out.", "A stack has a gap if r²SCAN gives it over 0.3 eV at its one k-point. The others are averaged in, and the mean is unsound if they are the majority.", "By our own rule, a cell is partly crystallised if its cations' strongest Bragg peak is over half a perfect crystal's. Glassy ones have 0.15 to 0.4 of it, and some lie between.", "The hybrid's gaps of these glasses can miss those of real films by about 2 eV either way. Silica's is 9.9 eV against a measured 8.9 (Afanas'ev and Stesmans, 2000)."], "this_stack": {"electron_barrier_ev": 0.651, "hole_barrier_ev": 2.579, "r2scan_gap_at_one_k_point_ev": 1.218}, "mean_of_all_stacks": {"electron_barrier_ev": 0.832, "hole_barrier_ev": 2.399, "percent_with_a_gap": 80.0}, "partly_crystallised": false, "strongest_bragg_peak_of_the_cations": 0.232, "mean_atom_of_the_channel_faces": {"bonds_to_insulator_anions": 2.0, "bonds_to_insulator_cations": 0.0, "bonds_along_the_face": 0.0, "share_with_under_four_bonds": 0.0}, "largest_force_left_ev_angstrom": 0.092, "quench_ps": 13.8, "structure_from_learned_potential": {"lattice_angstrom": [[10.88, 0.0, 0.0], [0.0, 10.88, 0.0], [0.0, 0.0, 35.193]], "sites_fractional": [["Si", 0.9835, 0.9848, 0.386], ["Si", 0.2742, 0.2671, 0.3857], ["Si", 0.9846, 0.4794, 0.3899], ["Si", 0.2645, 0.7768, 0.3862], ["Si", 0.4886, 0.9706, 0.3868], ["Si", 0.7718, 0.278, 0.3872], ["Si", 0.4787, 0.4884, 0.3885], ["Si", 0.7733, 0.7588, 0.387], ["Si", 0.1236, 0.3722, 0.3497], ["Si", 0.384, 0.1228, 0.3489], ["Si", 0.126, 0.8808, 0.3471], ["Si", 0.3707, 0.6276, 0.3493], ["Si", 0.6277, 0.3847, 0.3497], ["Si", 0.8738, 0.129, 0.3487], ["Si", 0.6297, 0.867, 0.3482], ["Si", 0.8811, 0.6192, 0.3488], ["Si", 0.0015, 0.2493, 0.3095], ["Si", 0.2532, 0.0043, 0.3093], ["Si", 0.0019, 0.7494, 0.3096], ["Si", 0.2471, 0.5002, 0.3102], ["Si", 0.5056, 0.2527, 0.3102], ["Si", 0.7489, 0.0012, 0.3098], ["Si", 0.4995, 0.7474, 0.3096], ["Si", 0.7512, 0.5033, 0.3093], ["Si", 0.125, 0.125, 0.2705], ["Si", 0.375, 0.375, 0.2705], ["Si", 0.125, 0.625, 0.2705], ["Si", 0.375, 0.875, 0.2705], ["Si", 0.625, 0.125, 0.2705], ["Si", 0.875, 0.375, 0.2705], ["Si", 0.625, 0.625, 0.2705], ["Si", 0.875, 0.875, 0.2705], ["Si", 0.0, 0.0, 0.2319], ["Si", 0.25, 0.25, 0.2319], ["Si", 0.0, 0.5, 0.2319], ["Si", 0.25, 0.75, 0.2319], ["Si", 0.5, 0.0, 0.2319], ["Si", 0.75, 0.25, 0.2319], ["Si", 0.5, 0.5, 0.2319], ["Si", 0.75, 0.75, 0.2319], ["Si", 0.125, 0.375, 0.1932], ["Si", 0.375, 0.125, 0.1932], ["Si", 0.125, 0.875, 0.1932], ["Si", 0.375, 0.625, 0.1932], ["Si", 0.625, 0.375, 0.1932], ["Si", 0.875, 0.125, 0.1932], ["Si", 0.625, 0.875, 0.1932], ["Si", 0.875, 0.625, 0.1932], ["Si", 0.0, 0.25, 0.1546], ["Si", 0.25, 0.0, 0.1546], ["Si", 0.0, 0.75, 0.1546], ["Si", 0.25, 0.5, 0.1546], ["Si", 0.5, 0.25, 0.1546], ["Si", 0.75, 0.0, 0.1546], ["Si", 0.5, 0.75, 0.1546], ["Si", 0.75, 0.5, 0.1546], ["Si", 0.125, 0.125, 0.1159], ["Si", 0.375, 0.375, 0.1159], ["Si", 0.125, 0.625, 0.1159], ["Si", 0.375, 0.875, 0.1159], ["Si", 0.625, 0.125, 0.1159], ["Si", 0.875, 0.375, 0.1159], ["Si", 0.625, 0.625, 0.1159], ["Si", 0.875, 0.875, 0.1159], ["Si", 0.9984, 0.9991, 0.077], ["Si", 0.2547, 0.2451, 0.0774], ["Si", 0.0, 0.4973, 0.0765], ["Si", 0.2511, 0.7524, 0.0762], ["Si", 0.5023, 0.9941, 0.0771], ["Si", 0.7501, 0.2533, 0.0764], ["Si", 0.4979, 0.5016, 0.0774], ["Si", 0.7537, 0.7485, 0.0763], ["Si", 0.1317, 0.3708, 0.0393], ["Si", 0.3733, 0.1123, 0.0383], ["Si", 0.1179, 0.8721, 0.0372], ["Si", 0.3832, 0.6316, 0.0374], ["Si", 0.619, 0.3778, 0.0381], ["Si", 0.8789, 0.1278, 0.0379], ["Si", 0.6304, 0.8739, 0.0371], ["Si", 0.8711, 0.6178, 0.0366], ["Si", 0.0278, 0.2291, 0.0], ["Si", 0.2245, 0.0085, 0.9975], ["Si", 0.0178, 0.7216, 0.9988], ["Si", 0.2409, 0.5159, 0.0025], ["Si", 0.5117, 0.2297, 0.0021], ["Si", 0.7339, 0.0238, 0.0002], ["Si", 0.5296, 0.7333, 0.9961], ["Si", 0.7243, 0.5136, 0.9973], ["O", 0.8779, 0.3764, 0.4036], ["O", 0.329, 0.6916, 0.5025], ["O", 0.382, 0.1057, 0.5019], ["O", 0.5944, 0.8035, 0.6832], ["O", 0.7265, 0.6927, 0.8738], ["Sr", 0.6321, 0.601, 0.4812], ["O", 0.0311, 0.7432, 0.668], ["O", 0.003, 0.2327, 0.5149], ["O", 0.1473, 0.9018, 0.5046], ["O", 0.4488, 0.5814, 0.8042], ["O", 0.4793, 0.7927, 0.9571], ["Hf", 0.0353, 0.3288, 0.8481], ["O", 0.8784, 0.8721, 0.3946], ["O", 0.7754, 0.0402, 0.7701], ["Sr", 0.7349, 0.9741, 0.7055], ["O", 0.1198, 0.6881, 0.7613], ["Sr", 0.9622, 0.0155, 0.5408], ["Sr", 0.505, 0.2488, 0.5434], ["Sr", 0.825, 0.3124, 0.4833], ["O", 0.9932, 0.7425, 0.9539], ["Sr", 0.4905, 0.2067, 0.4501], ["O", 0.7964, 0.4993, 0.5212], ["O", 0.0909, 0.1048, 0.7223], ["O", 0.2619, 0.953, 0.9563], ["O", 0.9346, 0.9237, 0.8645], ["O", 0.0491, 0.808, 0.5759], ["Sr", 0.9058, 0.2205, 0.7386], ["O", 0.2358, 0.5697, 0.5679], ["Sr", 0.486, 0.38, 0.774], ["Sr", 0.8534, 0.7112, 0.5434], ["O", 0.1517, 0.4037, 0.8093], ["O", 0.9161, 0.3862, 0.6095], ["Sr", 0.685, 0.4861, 0.583], ["Sr", 0.1539, 0.1244, 0.4781], ["O", 0.4973, 0.3914, 0.8651], ["Sr", 0.3095, 0.7511, 0.7867], ["Sr", 0.038, 0.241, 0.653], ["O", 0.2569, 0.2058, 0.6316], ["O", 0.5261, 0.0482, 0.7061], ["Hf", 0.4286, 0.8771, 0.7027], ["O", 0.487, 0.4722, 0.5331], ["O", 0.3803, 0.3735, 0.3938], ["O", 0.1391, 0.4115, 0.8899], ["Sr", 0.7258, 0.4839, 0.85], ["Sr", 0.297, 0.1394, 0.6964], ["O", 0.6266, 0.1313, 0.9915], ["O", 0.2917, 0.7534, 0.872], ["O", 0.4421, 0.1868, 0.8102], ["Sr", 0.6056, 0.6517, 0.7583], ["Sr", 0.7759, 0.2392, 0.9321], ["Sr", 0.4949, 0.5811, 0.6752], ["Sr", 0.0197, 0.4343, 0.55], ["Sr", 0.831, 0.8276, 0.9161], ["Sr", 0.7915, 0.1782, 0.6062], ["O", 0.0859, 0.1562, 0.8469], ["Sr", 0.7648, 0.004, 0.4441], ["O", 0.7707, 0.9932, 0.9571], ["O", 0.9071, 0.3113, 0.8044], ["O", 0.6311, 0.627, 0.9854], ["Hf", 0.4229, 0.6374, 0.5524], ["O", 0.9988, 0.4148, 0.709], ["O", 0.8286, 0.8902, 0.4992], ["Hf", 0.4871, 0.2131, 0.8636], ["O", 0.5978, 0.4441, 0.717], ["O", 0.7876, 0.6727, 0.6105], ["Sr", 0.983, 0.4884, 0.9334], ["O", 0.7393, 0.7211, 0.4297], ["O", 0.5395, 0.003, 0.4292], ["O", 0.7765, 0.4481, 0.9602], ["Sr", 0.5182, 0.7292, 0.8567], ["Sr", 0.9173, 0.8696, 0.6258], ["Sr", 0.1165, 0.8645, 0.7189], ["O", 0.5849, 0.8284, 0.8015], ["O", 0.2801, 0.488, 0.9594], ["Sr", 0.5458, 0.0243, 0.7785], ["O", 0.3022, 0.9021, 0.6633], ["Sr", 0.2105, 0.4964, 0.7216], ["O", 0.581, 0.7338, 0.5371], ["O", 0.0114, 0.0238, 0.4294], ["O", 0.7852, 0.5985, 0.7932], ["Sr", 0.5969, 0.2587, 0.6788], ["O", 0.989, 0.2828, 0.9594], ["O", 0.3744, 0.8766, 0.3978], ["O", 0.2885, 0.5172, 0.6604], ["O", 0.648, 0.1415, 0.8779], ["O", 0.3244, 0.309, 0.7374], ["O", 0.7135, 0.2214, 0.4256], ["Sr", 0.2973, 0.5079, 0.8516], ["Sr", 0.637, 0.9576, 0.5281], ["Sr", 0.8098, 0.7991, 0.8175], ["O", 0.3244, 0.8048, 0.5727], ["Sr", 0.9112, 0.5513, 0.6592], ["O", 0.455, 0.2473, 0.9605], ["Sr", 0.2494, 0.5482, 0.4568], ["O", 0.1289, 0.6179, 0.995], ["O", 0.394, 0.7071, 0.7228], ["Sr", 0.2158, 0.1913, 0.7839], ["Sr", 0.342, 0.399, 0.6094], ["O", 0.3341, 0.9453, 0.7485], ["O", 0.8833, 0.3619, 0.8828], ["Sr", 0.271, 0.7254, 0.9393], ["O", 0.2512, 0.2227, 0.4284], ["Hf", 0.1715, 0.7475, 0.5374], ["Sr", 0.1486, 0.971, 0.8789], ["Sr", 0.9736, 0.5184, 0.7722], ["Sr", 0.2195, 0.7002, 0.6302], ["O", 0.2119, 0.745, 0.4279], ["Sr", 0.9963, 0.7675, 0.4546], ["O", 0.4906, 0.6036, 0.6058], ["O", 0.497, 0.5294, 0.432], ["Sr", 0.2485, 0.2799, 0.9348], ["O", 0.0085, 0.0687, 0.6073], ["O", 0.7964, 0.1603, 0.6752], ["O", 0.6678, 0.1712, 0.5063], ["O", 0.5842, 0.2971, 0.6089], ["O", 0.7422, 0.9639, 0.5857], ["O", 0.0518, 0.6393, 0.5099], ["Sr", 0.6079, 0.7987, 0.6118], ["Sr", 0.3522, 0.8893, 0.4727], ["Sr", 0.4793, 0.0187, 0.9408], ["Sr", 0.8422, 0.108, 0.8343], ["Sr", 0.2259, 0.0087, 0.6027], ["O", 0.3578, 0.1269, 0.8927], ["O", 0.1372, 0.1292, 0.9875], ["O", 0.0433, 0.5402, 0.4268]]}, "structure_after_r2scan": {"lattice_angstrom": [[10.88, 0.0, 0.0], [0.0, 10.88, 0.0], [0.0, 0.0, 35.193]], "sites_fractional": [["Si", 0.9824, 0.9841, 0.385], ["Si", 0.2748, 0.2651, 0.3854], ["Si", 0.9846, 0.4766, 0.3902], ["Si", 0.2625, 0.7761, 0.3851], ["Si", 0.4866, 0.9698, 0.3869], ["Si", 0.7703, 0.2763, 0.3868], ["Si", 0.4774, 0.4878, 0.3878], ["Si", 0.7725, 0.7581, 0.3862], ["Si", 0.1235, 0.3702, 0.3498], ["Si", 0.385, 0.1226, 0.3487], ["Si", 0.1252, 0.8808, 0.3464], ["Si", 0.3698, 0.6267, 0.3487], ["Si", 0.6269, 0.3838, 0.3495], ["Si", 0.8728, 0.1286, 0.3483], ["Si", 0.6279, 0.8667, 0.3482], ["Si", 0.8812, 0.6175, 0.349], ["Si", 0.0009, 0.249, 0.3093], ["Si", 0.2536, 0.0043, 0.309], ["Si", 0.0007, 0.7484, 0.3094], ["Si", 0.2462, 0.4988, 0.31], ["Si", 0.5052, 0.2524, 0.3099], ["Si", 0.7481, 0.0003, 0.3097], ["Si", 0.4986, 0.7472, 0.3093], ["Si", 0.7511, 0.5027, 0.3092], ["Si", 0.125, 0.125, 0.2705], ["Si", 0.375, 0.375, 0.2705], ["Si", 0.125, 0.625, 0.2705], ["Si", 0.375, 0.875, 0.2705], ["Si", 0.625, 0.125, 0.2705], ["Si", 0.875, 0.375, 0.2705], ["Si", 0.625, 0.625, 0.2705], ["Si", 0.875, 0.875, 0.2705], ["Si", 0.0, 0.0, 0.2319], ["Si", 0.25, 0.25, 0.2319], ["Si", 0.0, 0.5, 0.2319], ["Si", 0.25, 0.75, 0.2319], ["Si", 0.5, 0.0, 0.2319], ["Si", 0.75, 0.25, 0.2319], ["Si", 0.5, 0.5, 0.2319], ["Si", 0.75, 0.75, 0.2319], ["Si", 0.125, 0.375, 0.1932], ["Si", 0.375, 0.125, 0.1932], ["Si", 0.125, 0.875, 0.1932], ["Si", 0.375, 0.625, 0.1932], ["Si", 0.625, 0.375, 0.1932], ["Si", 0.875, 0.125, 0.1932], ["Si", 0.625, 0.875, 0.1932], ["Si", 0.875, 0.625, 0.1932], ["Si", 0.0, 0.25, 0.1546], ["Si", 0.25, 0.0, 0.1546], ["Si", 0.0, 0.75, 0.1546], ["Si", 0.25, 0.5, 0.1546], ["Si", 0.5, 0.25, 0.1546], ["Si", 0.75, 0.0, 0.1546], ["Si", 0.5, 0.75, 0.1546], ["Si", 0.75, 0.5, 0.1546], ["Si", 0.125, 0.125, 0.1159], ["Si", 0.375, 0.375, 0.1159], ["Si", 0.125, 0.625, 0.1159], ["Si", 0.375, 0.875, 0.1159], ["Si", 0.625, 0.125, 0.1159], ["Si", 0.875, 0.375, 0.1159], ["Si", 0.625, 0.625, 0.1159], ["Si", 0.875, 0.875, 0.1159], ["Si", 0.9972, 0.0003, 0.0771], ["Si", 0.2528, 0.2465, 0.0775], ["Si", 0.9993, 0.4985, 0.0766], ["Si", 0.2501, 0.7531, 0.0763], ["Si", 0.5007, 0.9958, 0.0771], ["Si", 0.7484, 0.2543, 0.0765], ["Si", 0.4969, 0.503, 0.0774], ["Si", 0.7522, 0.7494, 0.0766], ["Si", 0.1298, 0.3722, 0.0393], ["Si", 0.3706, 0.1142, 0.0386], ["Si", 0.1163, 0.8729, 0.0376], ["Si", 0.3812, 0.6327, 0.0373], ["Si", 0.6173, 0.3789, 0.0382], ["Si", 0.876, 0.1284, 0.0382], ["Si", 0.6288, 0.8752, 0.0375], ["Si", 0.8697, 0.6191, 0.0371], ["Si", 0.0244, 0.2302, 0.0005], ["Si", 0.2224, 0.0103, 0.9983], ["Si", 0.0148, 0.7239, 0.9991], ["Si", 0.2378, 0.5188, 0.0023], ["Si", 0.5082, 0.2316, 0.0024], ["Si", 0.7304, 0.0257, 0.0003], ["Si", 0.5281, 0.7357, 0.9963], ["Si", 0.7227, 0.5162, 0.9979], ["O", 0.876, 0.3748, 0.4034], ["O", 0.3155, 0.6932, 0.5021], ["O", 0.3725, 0.1047, 0.5023], ["O", 0.5806, 0.8124, 0.6833], ["O", 0.7202, 0.6878, 0.8727], ["Sr", 0.6268, 0.6077, 0.4806], ["O", 0.0192, 0.7508, 0.6682], ["O", 0.9903, 0.2334, 0.5147], ["O", 0.1358, 0.9026, 0.5035], ["O", 0.4303, 0.584, 0.8009], ["O", 0.479, 0.7956, 0.9569], ["Hf", 0.0238, 0.3293, 0.8468], ["O", 0.8789, 0.8702, 0.3931], ["O", 0.7605, 0.0463, 0.7707], ["Sr", 0.7232, 0.9823, 0.7058], ["O", 0.1072, 0.6971, 0.7625], ["Sr", 0.9501, 0.0185, 0.5408], ["Sr", 0.4888, 0.253, 0.5443], ["Sr", 0.8127, 0.3152, 0.4831], ["O", 0.9866, 0.7465, 0.9544], ["Sr", 0.4874, 0.2052, 0.4508], ["O", 0.7844, 0.5023, 0.5217], ["O", 0.0809, 0.1116, 0.7228], ["O", 0.2615, 0.9551, 0.9572], ["O", 0.9145, 0.9277, 0.8662], ["O", 0.0394, 0.8185, 0.5762], ["Sr", 0.896, 0.2279, 0.7392], ["O", 0.223, 0.5776, 0.5686], ["Sr", 0.4742, 0.3836, 0.7741], ["Sr", 0.839, 0.7183, 0.5436], ["O", 0.135, 0.4062, 0.8073], ["O", 0.8998, 0.391, 0.6091], ["Sr", 0.6728, 0.4901, 0.5832], ["Sr", 0.1441, 0.1261, 0.4773], ["O", 0.4861, 0.4014, 0.8622], ["Sr", 0.2988, 0.7608, 0.7875], ["Sr", 0.0245, 0.2492, 0.6524], ["O", 0.2417, 0.2142, 0.63], ["O", 0.5146, 0.0564, 0.7065], ["Hf", 0.416, 0.8872, 0.7026], ["O", 0.4697, 0.4755, 0.5335], ["O", 0.3767, 0.3753, 0.3951], ["O", 0.1305, 0.4075, 0.8885], ["Sr", 0.7249, 0.4782, 0.8475], ["Sr", 0.2842, 0.1479, 0.6946], ["O", 0.6224, 0.1327, 0.9919], ["O", 0.2847, 0.7454, 0.8715], ["O", 0.4321, 0.1912, 0.8106], ["Sr", 0.5904, 0.6581, 0.7572], ["Sr", 0.7699, 0.2422, 0.9335], ["Sr", 0.4802, 0.5903, 0.675], ["Sr", 0.0039, 0.4401, 0.5489], ["Sr", 0.8153, 0.8221, 0.9181], ["Sr", 0.7787, 0.1832, 0.6063], ["O", 0.0682, 0.155, 0.8429], ["Sr", 0.7632, 0.0008, 0.4421], ["O", 0.7664, 0.9968, 0.9569], ["O", 0.885, 0.3248, 0.8057], ["O", 0.6309, 0.6306, 0.9854], ["Hf", 0.4107, 0.6428, 0.552], ["O", 0.9879, 0.4207, 0.7089], ["O", 0.8161, 0.8957, 0.4993], ["Hf", 0.475, 0.2225, 0.8638], ["O", 0.5827, 0.453, 0.7168], ["O", 0.7758, 0.6786, 0.6108], ["Sr", 0.9779, 0.4893, 0.9332], ["O", 0.7398, 0.7238, 0.4296], ["O", 0.5359, 0.0009, 0.4298], ["O", 0.7743, 0.4513, 0.9604], ["Sr", 0.5094, 0.7127, 0.8563], ["Sr", 0.9051, 0.8755, 0.6256], ["Sr", 0.1062, 0.8711, 0.7191], ["O", 0.5682, 0.8297, 0.8028], ["O", 0.2772, 0.4919, 0.959], ["Sr", 0.5323, 0.0275, 0.7792], ["O", 0.2899, 0.914, 0.6634], ["Sr", 0.2015, 0.5034, 0.7228], ["O", 0.5698, 0.738, 0.5368], ["O", 0.0084, 0.0226, 0.4287], ["O", 0.7704, 0.6061, 0.7915], ["Sr", 0.5855, 0.2663, 0.6791], ["O", 0.9852, 0.2837, 0.9597], ["O", 0.3711, 0.8767, 0.3972], ["O", 0.2749, 0.5242, 0.6607], ["O", 0.6346, 0.1503, 0.878], ["O", 0.3134, 0.3131, 0.7369], ["O", 0.7101, 0.2191, 0.425], ["Sr", 0.2799, 0.5133, 0.8498], ["Sr", 0.6238, 0.9642, 0.5266], ["Sr", 0.794, 0.8038, 0.8185], ["O", 0.3131, 0.8108, 0.5724], ["Sr", 0.9025, 0.5574, 0.6586], ["O", 0.4517, 0.2514, 0.9606], ["Sr", 0.2565, 0.5454, 0.4541], ["O", 0.1257, 0.6202, 0.9944], ["O", 0.3776, 0.718, 0.7221], ["Sr", 0.2076, 0.1866, 0.7822], ["Sr", 0.3281, 0.4088, 0.6091], ["O", 0.3226, 0.9559, 0.749], ["O", 0.8763, 0.3598, 0.8835], ["Sr", 0.2693, 0.7289, 0.9398], ["O", 0.2514, 0.2174, 0.428], ["Hf", 0.1595, 0.7512, 0.5377], ["Sr", 0.126, 0.9758, 0.8792], ["Sr", 0.9605, 0.5266, 0.7714], ["Sr", 0.2084, 0.7093, 0.6306], ["O", 0.2088, 0.7425, 0.4267], ["Sr", 0.9941, 0.763, 0.4542], ["O", 0.4782, 0.6099, 0.6056], ["O", 0.4971, 0.532, 0.4312], ["Sr", 0.2414, 0.2843, 0.9361], ["O", 0.9928, 0.0759, 0.6078], ["O", 0.7857, 0.1682, 0.6762], ["O", 0.6518, 0.1806, 0.5066], ["O", 0.5717, 0.302, 0.6093], ["O", 0.73, 0.9687, 0.5848], ["O", 0.0333, 0.6456, 0.5123], ["Sr", 0.5956, 0.8042, 0.6112], ["Sr", 0.3401, 0.8909, 0.4722], ["Sr", 0.4742, 0.0239, 0.9399], ["Sr", 0.8256, 0.1133, 0.8352], ["Sr", 0.2113, 0.0153, 0.6017], ["O", 0.3457, 0.1363, 0.8928], ["O", 0.1329, 0.1293, 0.9879], ["O", 0.0435, 0.5349, 0.4278]]}, "definitions": "The barrier for holes is the channel's valence edge less the insulator's, and that for electrons is the insulator's conduction edge less the channel's. By our own rule, the glass's valence edge passes over one filled level for every 20 anions, which in oxides usually puts it 0.2 to 0.7 eV under the highest, and with nitrogen can put it further. Its conduction edge passes over up to as many empty levels that are spread over fewer than ten atoms.", "run_times": ["r²SCAN and HSE06 on the channel's crystal in our DFT code (8 atoms): 26 s on 16 vCPUs (Intel Xeon).", "melt, quench and vibrations of the glass with PET-MAD, 6 runs (101 atoms): 1,676 to 2,300 s each on 4 vCPUs (AMD EPYC).", "r²SCAN relaxation of the glass in our DFT code, 6 runs (101 atoms): 177 to 841 s each on 16 vCPUs (AMD EPYC, Intel Xeon).", "levels of the glass in our DFT code, once with HSE06 and twice with dielectric-dependent PBE0, 6 runs (101 atoms): 343 to 784 s each on 16 vCPUs (AMD EPYC).", "melt and quench of the insulator on the channel with PET-MAD, 10 runs (213 atoms): 531 to 1,423 s each on 16 vCPUs (AMD EPYC, Intel Xeon).", "r²SCAN relaxation of the stack in our DFT code, 10 runs (213 atoms): 207 to 408 s each on 16 vCPUs (AMD EPYC, Intel Xeon)."]}